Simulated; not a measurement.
{"formula": "BaAgSb", "space_group": "P6_3/mmc", "property": "point defect", "of": {"defect": "Sn on Sb's site"}, "method": {"name": "HSE06 supercell at one k-point, with the atoms held where r²SCAN+rVV10 left them after a search in PBEsol, and corrected for its size", "program": "VASP 6.6.1, with our DFT code for the band gap and the permittivities, and pydefect 0.10.1 for the correction", "known_error": "Only two deep acceptors' levels were checked, which were 0.06 and 0.13 eV deeper than measured."}, "notes": ["Charges from +1 to −1 were calculated, in a supercell of 48 atoms whose images lie 9.7 Å apart. There, at one mean-value k-point, away from Γ, VASP relaxed eight defect structures with PBEsol, and then, with r²SCAN+rVV10, the best at each charge that the defect held. A relaxation stops, often at its first step in the second functional, once it is predicted to gain under 4 meV more in the first or 8 meV in the second, and that gain is counted. One that runs out of steps may have up to 50 meV left. The size correction (after Kumagai and Oba) uses a static permittivity of 19 to 20 by axis.", "Only the nearest neighbours are listed, so longer bonds may be left out.", "A shallow level's depth isn't the hybrid's own, since the model takes its mass and permittivity from the study in r²SCAN.", "The remaining notes are on the crystal's structure and ground state.", "With spin–orbit coupling a gap in r²SCAN+rVV10 is usually too narrow, so it needn't be nearer the real one than the gap without."], "caution": "The crystal's structure or ground state is in some doubt; see the notes after the results.", "values": {"host_band_gap_eV": 0.51, "stable_charges": [0, -1], "transition_levels": [{"charges": "0/-1", "above_valence_band_eV": 0.0, "below_conduction_band_eV": 0.51, "kind": "shallow acceptor"}]}, "structure": {"cell": {"a": 4.843, "c": 9.202}, "sites": [["Ba", "2a", 0, 0, 0], ["Ag", "2c", "1/3", "2/3", 0.25], ["Sb", "2d", "1/3", "2/3", 0.75]], "relaxed_in": "r²SCAN+rVV10", "starting_structure": "a calculated one from the Materials Project"}, "ground_state": {"method": "r²SCAN+rVV10", "program": "our DFT code", "energy_above_hull_meV_per_atom": 0, "magnetic_order": "none"}, "notes_on_the_results": {"notes": ["VASP then ran HSE06 on two of the defect's structures and on the perfect cell, with the atoms held. Those are the states that were stable in r²SCAN or might become so, and the hybrid hasn't tested any other charge. The valence-band top is the perfect cell's highest level, moved by r²SCAN's step from its k-point to the true top, and the gap of 0.5 eV is HSE06's by our DFT code. These values leave out spin–orbit coupling, which narrows the ground state's gap by 0.16 eV.", "As the Fermi level rises through the gap, the defect's charge goes from 0 to −1. (0/−1) is shallow: no deeper state of its hole was found, and a hydrogen-like model with a calculated band mass of 0.16 free-electron masses binds it by under 0.01 eV. No positive state was found to be stable in the gap.", "Counting from the valence-band top, the study from r²SCAN+rVV10's energies, in the same gap, has (0/−1) shallow, under 0.01 eV from the valence-band top by a hydrogen-like model.", "At a charge of −1, it has 3 Ag at 2.75 Å and 6 Ba at 3.57 to 3.60 Å, where Sb had 3 Ag at 2.80 Å and 6 Ba at 3.62 Å.", "The remaining notes are on the crystal's structure and ground state.", "In r²SCAN+rVV10, a gap as narrow as this crystal's is often half the real one, or less."]}, "run_times": {"this_property": ["Our DFT code, r²SCAN single point, 2 runs (6 atoms): 6 s (75 k-points) and 8 s (256 k-points) on 4 vCPUs (AMD EPYC).", "Our DFT code, r²SCAN single point with band energies, 4 runs (6 atoms): from 5 s (144 k-points, bands at 4 k-points) to 11 s (196 k-points, bands at 84 k-points) on 4 vCPUs (AMD EPYC), summing to 30 s.", "Our DFT code, HSE06 single point (6 atoms, 108 k-points): 20 s on 16 vCPUs (AMD EPYC).", "Our DFT code, r²SCAN DFPT Γ-point phonons, permittivity and Born charges with their ground state (6 atoms, 196 k-points, 726-point k-mesh for the density and further k-points of its own for the field's response): 65 s on 16 vCPUs (AMD EPYC).", "pydefect, finite-size charge corrections, 14 runs: 2 to 4 s each on 4 vCPUs, summing to 35 s.", "Its runs, timed or not, include those on the perfect crystal, and the semilocal search for the defect's structures."]}}